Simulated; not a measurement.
{"material": "amorphous SiO₂/largely crystalline HfO₂ with an oxide layer of 50% Pm and 50% Zr, at 3.6×10¹⁴ cations/cm²", "family": "thinner and thicker dipole layers between amorphous silica and largely crystalline hafnia", "design": {"dopant": "Pm", "codopant": "Zr", "share": 50, "cations": 4}, "added_cations_1e14_per_cm2": {"Pm": 1.81, "Zr": 1.81}, "method": "Learned potentials made this structure. NEP89 quenched the two films, and PET-MAD relaxed them, and then, with every mass set to 25 u, melted the middle of the stack at 5000 K, held it at 3200 K for 4.5 ps, cooled it to 1400 K in 9 ps and then to 100 K, and relaxed it. r²SCAN in our DFT code at 500 eV (PAW, Γ point, dipole correction) then relaxed it for up to 12 steps, towards 0.12 eV/Å. Atoms tagged 0 stayed where the potentials put them, and those tagged 2 moved as one body. The undoped stacks' and crystalline oxides' values were calculated beforehand in our DFT code, with the same PAW files. A threshold shift is the vacuum step of a blank, which is the same stack with a layer of HfO₂, less this stack's. The learned potential is poor for open 4f shells, so it melted La in place of Pm, and only the DFT relaxation tells the two apart. There Pm is trivalent, with its 4f electrons held in the core, so their levels are left out of the gap. The blank's layer has as many cations as this one. What HSE06 adds to the blank is taken from a blank with eight. No cell was tested for whether bonds still join the silica to the hafnia.", "check_against_measurements": "At this dose the method failed its check. With La, Al and Y, mean shifts from the blank were 0.165 V off, where predicting no shift gives 0.166, though the three came out in the measured order. From the stack with no layer, which wasn't the check's zero, they were 0.05 V off. The measured values were interpolated or scaled from other doses, and the other elements and quantities are unchecked at this one. No measured shift was compared for Pm. No measured shift was compared for Zr.", "limits": "There is no silicon channel, gate metal or fixed charge, and the layer was put at the interface by hand. The potentials have no explicit long-range electrostatics. PET-MAD's energies favour large dipoles more than r²SCAN's do, so it probably exaggerates differences between layers. The slab's free faces can set its gap. The melt's height is fixed by an assumed volume for each oxide, which the added thickness mostly repeats.", "note": "This is one small glass. Its step scatters from glass to glass by 0.6 to 1.2 V, depending on the layer, so only the mean of many is a prediction. A state's shares are as our DFT code divides it among the atoms, and another division would give other shares.", "caution": "Some of these results are doubtful; see the notes after them.", "zero_of_the_shifts": "The blank only adds HfO₂ to HfO₂, which should shift nothing, yet its vacuum step lies 0.21 ± 0.05 V from that of the stack with no layer, for an unknown cause. So the zero of these shifts is unsure by about that much, and those from the blank were mostly more negative than the measured ones.", "threshold_shift_of_all_cells_V": {"mean": -0.258, "standard_error": 0.069, "cells": 127, "mean_from_the_stack_with_no_layer": -0.045}, "r2SCAN": {"vacuum_step_hafnia_less_silica_eV": -1.831, "slab_gap_eV": 3.657, "highest_filled_state_shares": {"Si": 0.02, "O": 0.94, "Hf": 0.02, "Zr": 0.0, "Pm": 0.02}, "lowest_empty_state_shares": {"Si": 0.0, "O": 0.38, "Hf": 0.61, "Zr": 0.01, "Pm": 0.0}, "threshold_shift_V": 0.007, "largest_force_left_eV_per_angstrom": 0.12, "dopants": {"Pm": {"effective_coordination_number": 6.0, "oxygen_bond_angstrom": 2.404, "share_of_its_oxygens_on_Si": 0.36, "share_of_its_oxygens_on_Hf": 0.79}, "Zr": {"effective_coordination_number": 5.32, "oxygen_bond_angstrom": 2.09, "share_of_its_oxygens_on_Si": 0.33, "share_of_its_oxygens_on_Hf": 0.75}}, "Si_O_Si_bridges": 43, "oxygens_on_one_Si": 10, "O_O_bonds": 0}, "structure_from_the_learned_potentials": {"cell_angstrom": [10.5, 10.5, 28.0], "elements": "Si O Si O O O O O O Si O O Si O O O Si O O O Si O O O Si O O O O O Si O Si Si Si Si Si Si O O O O O Si Si O O O Si O O Si O Si Si O O Si O Si O O O O Si O O O O O Si O O Hf O O O O O O O O Hf Hf O Hf O O Hf O O O O O O O O O Hf Hf Hf Hf Hf Hf Hf O Hf O O O O O Hf Hf Hf Hf O O O Hf O O O Hf O O O Hf O O O O O Hf Hf O O O O Hf O Hf O O O O Zr O Pm O O O O Zr Pm", "tags": "00101001100001000111111100000101000011100011011011010110011001000110111021122122111211212121211222121211122111121121221122221122221212211212122111111111111", "positions_angstrom": [[4.132, 8.754, 5.951], [2.688, 8.373, 5.249], [8.51, 10.42, 15.248], [7.721, 10.191, 6.312], [5.627, 8.365, 19.002], [3.812, 10.216, 6.558], [1.936, 1.716, 6.069], [3.958, 3.353, 10.03], [4.128, 9.155, 12.098], [5.612, 3.394, 6.663], [0.353, 2.418, 8.159], [10.269, 0.332, 6.665], [8.254, 7.881, 8.486], [9.304, 2.916, 10.304], [8.756, 3.938, 7.921], [3.432, 5.638, 8.369], [9.342, 2.672, 8.752], [1.922, 2.086, 10.891], [2.198, 4.472, 11.974], [6.398, 2.886, 10.786], [4.263, 7.987, 10.989], [5.982, 5.335, 10.024], [8.094, 2.44, 12.638], [1.626, 6.318, 10.224], [0.407, 1.832, 6.621], [3.043, 1.366, 8.338], [9.001, 9.326, 8.469], [4.945, 4.82, 6.239], [0.233, 7.231, 5.57], [9.442, 7.211, 13.247], [9.237, 6.753, 6.009], [3.349, 8.127, 9.667], [8.638, 3.799, 6.294], [2.546, 6.866, 8.994], [3.883, 5.871, 6.814], [1.753, 7.31, 6.096], [2.288, 6.04, 11.705], [6.55, 2.22, 12.266], [4.085, 0.788, 10.719], [9.83, 2.774, 5.793], [2.514, 5.866, 5.919], [5.71, 3.415, 8.267], [0.096, 2.867, 12.538], [1.662, 2.986, 12.25], [7.04, 8.724, 6.093], [7.023, 6.436, 12.225], [8.095, 8.784, 15.359], [8.46, 1.379, 8.274], [5.506, 3.798, 9.804], [9.855, 0.264, 14.483], [4.424, 7.41, 6.839], [8.401, 6.009, 12.964], [5.634, 8.903, 5.288], [6.715, 6.636, 10.658], [9.219, 3.28, 11.866], [9.16, 6.843, 7.632], [8.917, 5.226, 5.581], [3.229, 1.894, 9.908], [8.054, 7.128, 9.888], [3.354, 1.25, 6.77], [6.888, 8.104, 7.614], [1.787, 6.817, 13.018], [7.098, 3.296, 5.997], [4.581, 2.198, 6.258], [8.854, 0.055, 7.424], [3.948, 0.758, 13.55], [6.169, 0.641, 12.192], [1.863, 7.658, 7.716], [8.114, 5.545, 14.496], [5.784, 7.939, 10.51], [4.59, 0.23, 12.177], [8.114, 7.74, 5.346], [9.189, 1.524, 22.697], [6.811, 1.5, 17.043], [3.09, 8.682, 18.695], [6.38, 1.522, 22.747], [9.19, 5.027, 22.694], [8.383, 8.534, 18.925], [1.45, 3.273, 20.935], [3.945, 8.523, 22.698], [3.954, 4.838, 14.765], [0.869, 5.77, 15.544], [1.813, 8.558, 17.0], [10.484, 10.271, 22.324], [0.053, 4.915, 18.884], [4.184, 3.206, 18.549], [3.94, 1.529, 22.693], [5.291, 4.861, 18.289], [7.817, 1.524, 21.224], [7.996, 1.489, 19.05], [3.981, 6.772, 20.738], [5.828, 10.072, 17.104], [9.196, 8.525, 22.697], [7.237, 0.916, 15.112], [5.657, 7.019, 16.838], [3.937, 5.027, 22.698], [6.379, 5.022, 22.748], [3.975, 3.28, 20.738], [9.359, 6.574, 18.703], [5.234, 6.773, 22.324], [9.613, 7.14, 15.221], [2.569, 5.024, 21.222], [9.254, 3.289, 18.554], [1.456, 4.976, 17.459], [4.357, 6.651, 18.489], [6.7, 3.274, 20.934], [10.487, 6.773, 22.319], [2.904, 8.326, 15.224], [0.396, 8.572, 15.512], [0.27, 3.231, 17.069], [2.762, 3.282, 17.104], [9.226, 3.272, 20.74], [2.654, 6.398, 14.8], [1.483, 1.594, 17.548], [7.817, 5.024, 21.223], [4.611, 10.089, 18.753], [9.229, 10.272, 20.74], [1.13, 5.024, 22.745], [2.258, 2.531, 13.679], [9.474, 10.455, 18.725], [1.13, 1.522, 22.751], [6.386, 8.525, 22.749], [6.703, 10.272, 20.932], [5.229, 3.274, 22.322], [8.576, 0.118, 16.95], [0.726, 10.006, 17.975], [6.705, 6.775, 20.937], [5.237, 10.272, 22.322], [1.453, 10.274, 20.935], [3.98, 10.27, 20.741], [8.406, 6.693, 16.907], [9.23, 6.775, 20.737], [2.27, 0.339, 16.183], [2.572, 8.525, 21.224], [2.566, 1.524, 21.224], [2.828, 1.465, 19.052], [2.837, 5.025, 19.1], [1.456, 6.775, 20.93], [2.953, 6.497, 17.0], [10.48, 3.272, 22.324], [0.58, 7.144, 17.845], [7.822, 8.524, 21.225], [1.136, 8.522, 22.747], [8.075, 5.022, 19.131], [3.857, 6.538, 11.62], [5.36, 1.547, 18.657], [4.101, 2.775, 14.558], [5.601, 3.021, 13.315], [1.592, 10.23, 14.115], [0.014, 1.67, 18.992], [5.265, 2.703, 16.294], [7.881, 3.224, 17.046], [9.025, 4.868, 12.0], [6.996, 8.404, 17.229], [6.522, 4.913, 16.099]]}, "structure_after_r2SCAN": {"cell_angstrom": [10.5, 10.5, 28.0], "elements": "Si O Si O O O O O O Si O O Si O O O Si O O O Si O O O Si O O O O O Si O Si Si Si Si Si Si O O O O O Si Si O O O Si O O Si O Si Si O O Si O Si O O O O Si O O O O O Si O O Hf O O O O O O O O Hf Hf O Hf O O Hf O O O O O O O O O Hf Hf Hf Hf Hf Hf Hf O Hf O O O O O Hf Hf Hf Hf O O O Hf O O O Hf O O O Hf O O O O O Hf Hf O O O O Hf O Hf O O O O Zr O Pm O O O O Zr Pm", "tags": "00101001100001000111111100000101000011100011011011010110011001000110111021122122111211212121211222121211122111121121221122221122221212211212122111111111111", "positions_angstrom": [[4.132, 8.754, 5.951], [2.688, 8.373, 5.249], [8.784, 9.834, 15.035], [7.721, 10.191, 6.312], [5.819, 7.76, 18.789], [3.812, 10.216, 6.558], [1.936, 1.716, 6.069], [3.993, 3.267, 10.095], [3.944, 8.973, 12.103], [5.612, 3.394, 6.663], [0.353, 2.418, 8.159], [10.269, 0.332, 6.665], [8.254, 7.881, 8.486], [9.42, 2.682, 10.311], [8.756, 3.938, 7.921], [3.432, 5.638, 8.369], [9.342, 2.672, 8.752], [1.865, 2.115, 10.839], [1.776, 4.536, 11.877], [6.395, 2.688, 10.796], [4.242, 7.816, 10.997], [6.052, 5.208, 10.106], [8.13, 1.915, 12.517], [1.529, 6.449, 10.194], [0.407, 1.832, 6.621], [3.043, 1.366, 8.338], [9.001, 9.326, 8.469], [4.945, 4.82, 6.239], [0.233, 7.231, 5.57], [9.65, 6.643, 13.179], [9.237, 6.753, 6.009], [3.428, 8.073, 9.639], [8.638, 3.799, 6.294], [2.546, 6.866, 8.994], [3.883, 5.871, 6.814], [1.753, 7.31, 6.096], [2.144, 6.061, 11.66], [6.55, 1.892, 12.223], [3.91, 0.644, 10.707], [9.83, 2.774, 5.793], [2.514, 5.866, 5.919], [5.71, 3.415, 8.267], [0.086, 2.641, 12.651], [1.598, 2.969, 12.211], [7.04, 8.724, 6.093], [7.119, 6.342, 12.257], [8.346, 8.215, 15.292], [8.46, 1.379, 8.274], [5.548, 3.683, 9.84], [10.089, -0.455, 14.154], [4.424, 7.41, 6.839], [8.411, 5.639, 12.918], [5.634, 8.903, 5.288], [6.767, 6.54, 10.7], [9.214, 2.907, 11.878], [9.16, 6.843, 7.632], [8.917, 5.226, 5.581], [3.185, 1.854, 9.91], [8.04, 7.108, 9.878], [3.354, 1.25, 6.77], [6.888, 8.104, 7.614], [1.88, 6.875, 13.032], [7.098, 3.296, 5.997], [4.581, 2.198, 6.258], [8.854, 0.055, 7.424], [3.755, 0.538, 13.509], [6.02, 0.356, 12.101], [1.863, 7.658, 7.716], [8.142, 5.115, 14.418], [5.788, 7.816, 10.657], [4.43, 0.051, 12.129], [8.114, 7.74, 5.346], [9.427, 0.895, 22.488], [7.072, 0.926, 16.826], [3.296, 8.043, 18.573], [6.618, 0.892, 22.538], [9.428, 4.397, 22.485], [8.574, 7.935, 18.712], [1.688, 2.644, 20.726], [4.184, 7.893, 22.489], [4.297, 4.48, 14.78], [1.092, 5.181, 15.325], [2.008, 7.986, 16.891], [10.722, 9.642, 22.114], [0.259, 4.297, 18.666], [4.441, 2.584, 18.273], [4.178, 0.9, 22.484], [5.51, 4.28, 18.14], [8.056, 0.894, 21.015], [8.215, 0.872, 18.83], [4.22, 6.143, 20.529], [6.1, 9.494, 16.934], [9.434, 7.895, 22.488], [7.471, 0.291, 14.916], [5.795, 6.397, 16.637], [4.176, 4.397, 22.489], [6.617, 4.393, 22.539], [4.213, 2.65, 20.529], [9.546, 5.949, 18.513], [5.472, 6.144, 22.115], [9.828, 6.525, 15.142], [2.807, 4.395, 21.013], [9.48, 2.667, 18.337], [1.645, 4.353, 17.24], [4.54, 6.051, 18.298], [6.938, 2.644, 20.725], [10.725, 6.144, 22.11], [3.193, 7.8, 15.166], [0.614, 7.963, 15.409], [0.501, 2.609, 16.867], [3.004, 2.637, 16.76], [9.464, 2.643, 20.531], [2.89, 5.913, 14.68], [1.674, 0.941, 17.354], [8.055, 4.394, 21.014], [4.828, 9.52, 18.549], [9.467, 9.642, 20.531], [1.369, 4.394, 22.536], [2.475, 2.751, 13.527], [9.664, 9.841, 18.51], [1.368, 0.893, 22.542], [6.625, 7.895, 22.54], [6.942, 9.643, 20.723], [5.468, 2.644, 22.112], [8.988, -0.287, 16.679], [0.958, 9.373, 17.926], [6.943, 6.145, 20.728], [5.475, 9.642, 22.113], [1.692, 9.644, 20.726], [4.218, 9.641, 20.532], [8.543, 6.054, 16.762], [9.468, 6.145, 20.528], [2.372, -0.358, 16.017], [2.811, 7.895, 21.015], [2.804, 0.894, 21.015], [3.083, 0.842, 18.798], [3.038, 4.354, 18.854], [1.694, 6.146, 20.721], [3.101, 5.924, 16.822], [10.718, 2.643, 22.115], [0.73, 6.515, 17.623], [8.06, 7.894, 21.016], [1.375, 7.892, 22.538], [8.294, 4.383, 18.942], [3.776, 6.342, 11.529], [5.614, 0.935, 18.502], [4.118, 2.421, 14.586], [5.721, 2.629, 13.401], [1.786, 9.337, 13.944], [0.232, 1.054, 18.802], [5.499, 2.198, 16.252], [8.114, 2.66, 16.828], [8.79, 4.451, 11.916], [7.146, 7.749, 17.042], [6.682, 4.319, 15.991]]}, "notes_on_the_results": {"known_limit": "Where our DFT code holds a lanthanide's 4f shell in the core, it uses pslibrary's PAW files with an added f projector. That projector was set by agreement with VASP, so a repeat in VASP isn't wholly independent. "}, "run_times": ["melt and quench of 2 cells with the learned potential PET-MAD, 64 runs (155 atoms): 2,363 to 4,359 s each on 4 vCPUs (AMD EPYC, Intel Xeon).", "r²SCAN relaxation in our DFT code, 127 runs (155 atoms): 109 to 729 s each on 16 vCPUs (AMD EPYC, Intel Xeon).", "HSE06 single point in our DFT code, 4 runs (155 atoms): 402 to 594 s each on 16 vCPUs (AMD EPYC)."]}